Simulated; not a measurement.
{"formula": "K3CdNp2O9", "space_group": "P3m1", "property": "altermagnetism and spin splitting", "method": {"name": "r²SCAN+U (U = 1 eV on Np)", "program": "dft", "known_error": "Its classing of a given order agreed with a second analysis for all 137 antiferromagnets in our tests, so it is as sure as the calculated order and structure."}, "notes": ["These values belong to the calculated collinear order, which may well not be the real one, and another order would have others.", "The values leave out spin–orbit coupling.", "The remaining notes are on the crystal's structure and ground state.", "The moments on neptunium are the spins alone, without the orbital moment, which opposes the spin and is usually as large or larger. The real moments on neptunium, and their order, may be quite different, or they may vanish.", "With spin–orbit coupling a gap in r²SCAN+U is usually too narrow, so it needn't be nearer the real one than the gap without.", "r²SCAN+U can choose the wrong magnetic order, or give one to a crystal that really has none.", "With a U, an order of the f orbitals can distort a crystal far more than it really does."], "caution": "The crystal's structure or ground state is in some doubt; see the notes after the results.", "values": {"is_altermagnet": false, "largest_spin_moment_within_a_sphere_μB": 1.02}, "structure": {"cell": {"a": 5.994, "c": 7.382}, "sites": [["K", "1a", 0, 0, 0], ["K", "1b", "1/3", "2/3", 0.339], ["K", "1c", "2/3", "1/3", 0.6457], ["Cd", "1a", 0, 0, 0.4917], ["Np", "1b", "1/3", "2/3", 0.8279], ["Np", "1c", "2/3", "1/3", 0.1632], ["O", "3d", 0.1782, 0.8218, 0.6773], ["O", "3d", 0.4965, 0.5035, 0.9905], ["O", "3d", 0.8236, 0.1764, 0.3134]], "relaxed_in": "r²SCAN+U (U = 1 eV on Np)", "starting_structure": "a calculated one from the Alexandria database"}, "ground_state": {"method": "r²SCAN+U", "program": "dft", "energy_above_hull_meV_per_atom": 60, "magnetic_order": "antiferromagnetic"}, "notes_on_the_results": {"notes": ["In the calculated order, spins are opposed in 2/3 of the Np2–Np2 pairs at 5.99 Å and in all at 7.38 Å. An element's sites are numbered as they come in the structure. The real crystal's pattern can be another.", "It isn't an altermagnet, since a translation takes one spin's atoms to the other's, which makes the two spins' bands the same at every k-point. None of the orders that were searched is one.", "The remaining notes are on the crystal's structure and ground state.", "The crystal's relaxation began in space group P-3m1 with 15 atoms in the primitive cell, and didn't keep that symmetry.", "The ground state's band edges weren't searched for again with spin–orbit coupling, so its gap with that may be too wide."]}}